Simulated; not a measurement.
{"formula": "FeTaTe3", "space_group": "P2_1/m", "property": "shifts of the vibrations at Γ with pressure", "method": {"name": "harmonic modes at Γ, from force constants by displacements in r²SCAN+rVV10, in cells with 1% less and more volume, with the shape and atoms relaxed, in the same magnetic order", "program": "The DFT code, with our own scripts for the modes and their slopes", "known_error": "We haven't tested a magnet's slopes against measurement, but in 14 insulators without moments, half of 62 measured slopes, all under 10 cm⁻¹ per GPa, were met within 0.4."}, "notes": ["A Grüneisen parameter is −d ln ν/d ln V, and a slope is that times the frequency over the bulk modulus, both at zero pressure and 0 K.", "Under 50 cm⁻¹ neither a Grüneisen parameter nor a slope counts as a value, since a small error in the forces can change them much.", "In our tests, two codes' Grüneisen parameters differed by up to 0.15 for lines above 170 cm⁻¹, and mostly by up to 0.4 for those from 90 to 150, and none under 90 was compared. For a line near 90 cm⁻¹ that pressure softens fast, they were −5.9 and −4.4.", "Polar modes are taken at their transverse frequencies.", "In our tests on 20 non-magnetic metals in r²SCAN, 1.5 times the k-points along each axis changed the highest line's Grüneisen parameter by 3% or less in 18, and by 10 and 14% in the other two.", "The cell's angles change too, so the axes' changes needn't add up to the volume's.", "The k-points can move a metal's low modes far: in our tests a denser mesh raised one by half in one metal, and made a large imaginary one real in another.", "The values leave out spin–orbit coupling.", "The remaining notes are on the crystal's structure and ground state.", "r²SCAN's large moments can open a gap in a chalcogenide or pnictide of Fe, Co or Ni that is really a metal, as FeSe is, though a real gap may also be over twice as wide.", "r²SCAN+rVV10 can choose the wrong magnetic order, or give one to a crystal that really has none."], "structure": {"cell": {"a": 7.625, "b": 3.692, "c": 10.415, "beta": 114.09}, "sites": [["Fe", "2e", 0.0342, 0.25, 0.402], ["Ta", "2e", 0.9607, 0.25, 0.8008], ["Te", "2e", 0.2285, 0.25, 0.6783], ["Te", "2e", 0.3239, 0.25, 0.3387], ["Te", "2e", 0.7865, 0.25, 0.0005]], "relaxed_in": "r²SCAN+rVV10", "starting_structure": "a calculated one from the Materials Project"}, "values": {"highest_mode_slope_cm-1_per_GPa": 3.7, "highest_mode_gruneisen_parameter": 0.35, "least_gruneisen_parameter_of_modes_from_50_cm-1": 0.2, "modes": [{"frequency_cm-1": 49, "symmetry": "Ag", "allowed_in": "Raman", "gruneisen_parameter": null, "slope_cm-1_per_GPa": null, "kinetic_energy_and_motion": "Te 58%, Ta 32%"}, {"frequency_cm-1": 53, "symmetry": "Bg", "allowed_in": "Raman", "gruneisen_parameter": 0.8, "slope_cm-1_per_GPa": 1.6, "kinetic_energy_and_motion": "Te 58%, Ta 30%"}, {"frequency_cm-1": 59, "symmetry": "Bu", "allowed_in": "infrared", "gruneisen_parameter": 0.9, "slope_cm-1_per_GPa": 2.0, "kinetic_energy_and_motion": "Te 79%"}, {"frequency_cm-1": 64, "symmetry": "Au", "allowed_in": "infrared", "gruneisen_parameter": 0.6, "slope_cm-1_per_GPa": 1.5, "kinetic_energy_and_motion": "Te 81%"}, {"frequency_cm-1": 69, "symmetry": "Ag", "allowed_in": "Raman", "gruneisen_parameter": 0.3, "slope_cm-1_per_GPa": 0.9, "kinetic_energy_and_motion": "Te 67%, Ta 28%"}, {"frequency_cm-1": 81, "symmetry": "Bg", "allowed_in": "Raman", "gruneisen_parameter": 0.4, "slope_cm-1_per_GPa": 1.3, "kinetic_energy_and_motion": "Te 73%, Ta 19%"}, {"frequency_cm-1": 97, "symmetry": "Ag", "allowed_in": "Raman", "gruneisen_parameter": 0.2, "slope_cm-1_per_GPa": 0.7, "kinetic_energy_and_motion": "Te 74%, Ta 25%"}, {"frequency_cm-1": 102, "symmetry": "Bg", "allowed_in": "Raman", "gruneisen_parameter": 0.3, "slope_cm-1_per_GPa": 1.2, "kinetic_energy_and_motion": "Te 90%"}, {"frequency_cm-1": 106, "symmetry": "Au", "allowed_in": "infrared", "gruneisen_parameter": 0.6, "slope_cm-1_per_GPa": 2.5, "kinetic_energy_and_motion": "Te 90%"}, {"frequency_cm-1": 109, "symmetry": "Ag", "allowed_in": "Raman", "gruneisen_parameter": 0.5, "slope_cm-1_per_GPa": 2.0, "kinetic_energy_and_motion": "Te 90%"}, {"frequency_cm-1": 109, "symmetry": "Bu", "allowed_in": "infrared", "gruneisen_parameter": 0.5, "slope_cm-1_per_GPa": 2.0, "kinetic_energy_and_motion": "Te 82%"}, {"frequency_cm-1": 116, "symmetry": "Bu", "allowed_in": "infrared", "gruneisen_parameter": 0.6, "slope_cm-1_per_GPa": 2.6, "kinetic_energy_and_motion": "Te 84%, Ta 15%"}, {"frequency_cm-1": 119, "symmetry": "Bg", "allowed_in": "Raman", "gruneisen_parameter": 0.5, "slope_cm-1_per_GPa": 2.5, "kinetic_energy_and_motion": "Te 61%, Ta 39%"}, {"frequency_cm-1": 121, "symmetry": "Au", "allowed_in": "infrared", "gruneisen_parameter": 0.6, "slope_cm-1_per_GPa": 2.7, "kinetic_energy_and_motion": "Ta 55%, Te 45%"}, {"frequency_cm-1": 133, "symmetry": "Ag", "allowed_in": "Raman", "gruneisen_parameter": 0.2, "slope_cm-1_per_GPa": 1.2, "kinetic_energy_and_motion": "Te 95%"}, {"frequency_cm-1": 144, "symmetry": "Bu", "allowed_in": "infrared", "gruneisen_parameter": 0.5, "slope_cm-1_per_GPa": 2.8, "kinetic_energy_and_motion": "Te 78%"}, {"frequency_cm-1": 151, "symmetry": "Ag", "allowed_in": "Raman", "gruneisen_parameter": 0.5, "slope_cm-1_per_GPa": 3.0, "kinetic_energy_and_motion": "Te 61%, Ta 22%, Fe 17%"}, {"frequency_cm-1": 155, "symmetry": "Ag", "allowed_in": "Raman", "gruneisen_parameter": 0.5, "slope_cm-1_per_GPa": 3.3, "kinetic_energy_and_motion": "Te 73%, Ta 26%"}, {"frequency_cm-1": 160, "symmetry": "Bu", "allowed_in": "infrared", "gruneisen_parameter": 0.3, "slope_cm-1_per_GPa": 2.1, "kinetic_energy_and_motion": "Te 68%, Ta 31%"}, {"frequency_cm-1": 184, "symmetry": "Ag", "allowed_in": "Raman", "gruneisen_parameter": 0.39, "slope_cm-1_per_GPa": 2.9, "kinetic_energy_and_motion": "Ta 51%, Te 42%"}, {"frequency_cm-1": 187, "symmetry": "Bu", "allowed_in": "infrared", "gruneisen_parameter": 0.39, "slope_cm-1_per_GPa": 2.9, "kinetic_energy_and_motion": "Ta 58%, Te 32%"}, {"frequency_cm-1": 204, "symmetry": "Au", "allowed_in": "infrared", "gruneisen_parameter": 0.29, "slope_cm-1_per_GPa": 2.4, "kinetic_energy_and_motion": "Fe 77%, Te 22%; stretches Fe–Te"}, {"frequency_cm-1": 207, "symmetry": "Ag", "allowed_in": "Raman", "gruneisen_parameter": 0.68, "slope_cm-1_per_GPa": 5.6, "kinetic_energy_and_motion": "Fe 73%, Te 17%; stretches Fe–Te"}, {"frequency_cm-1": 209, "symmetry": "Bg", "allowed_in": "Raman", "gruneisen_parameter": 0.4, "slope_cm-1_per_GPa": 3.3, "kinetic_energy_and_motion": "Fe 81%, Te 18%; stretches Fe–Te"}, {"frequency_cm-1": 224, "symmetry": "Bu", "allowed_in": "infrared", "gruneisen_parameter": 0.48, "slope_cm-1_per_GPa": 4.2, "kinetic_energy_and_motion": "Fe 66%, Te 27%; stretches Fe–Te"}, {"frequency_cm-1": 263, "symmetry": "Ag", "allowed_in": "Raman", "gruneisen_parameter": 0.31, "slope_cm-1_per_GPa": 3.3, "kinetic_energy_and_motion": "Fe 74%, Te 23%; stretches Fe–Te"}, {"frequency_cm-1": 269, "symmetry": "Bu", "allowed_in": "infrared", "gruneisen_parameter": 0.35, "slope_cm-1_per_GPa": 3.7, "kinetic_energy_and_motion": "Fe 73%, Te 26%; stretches Fe–Te"}], "bulk_modulus_GPa": 25, "percent_change_of_axes_for_1_percent_of_volume": {"a": 0.57, "b": 0.19, "c": 0.15}}, "ground_state": {"method": "r²SCAN+rVV10", "program": "dft", "energy_above_hull_meV_per_atom": 0, "magnetic_order": "antiferromagnetic"}, "notes_on_the_results": {"notes": ["A separate calculation of its harmonic spectrum, by frozen waves, found no imaginary mode at its own wavevectors."]}, "run_times": {"this_property": ["r²SCAN+rVV10 relaxation in a fixed cell, 9 runs (10 atoms, 144 k-points, spin-polarised): from 19 s (1 step) to 64 s (4 steps) on 16 vCPUs (AMD EPYC), summing to 6.3 min.", "r²SCAN+rVV10 finite-difference Γ-point phonons with their ground state, 3 runs (10 atoms, 320 k-points, spin-polarised): 49 to 55 min each on 16 vCPUs (AMD EPYC), summing to 2.6 h.", "Together these used 43 vCPU-hours."]}}